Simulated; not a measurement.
{"formula": "HfRhZn11", "space_group": "C2/m", "property": "Bader charges", "method": {"name": "r²SCAN, with Bader's analysis of the density", "program": "our DFT code", "known_error": "In our tests on over 100 crystals, our DFT code's and VASP's mean charges of an element differed by 0.01 e in the median, and by about 0.3 e at most, in perchlorates, where our DFT code's match a calculation with all the electrons."}, "notes": ["Sites are numbered by element in the order of the structure's list, and are given only where an element's atoms differ by 0.05 e or more.", "A Bader charge is not an oxidation state: in a salt it's usually smaller, and in an alloy it also counts how the atoms share the space.", "Our own script averages the atoms' charges, and gives any maximum of the density on a bond between two like atoms of a non-metal or metalloid to those atoms.", "Electrons between the atoms, as in an electride, count as an atom's unless the density has a maximum there.", "The values leave out spin–orbit coupling."], "values": {"mean_charges_e": {"Hf": 1.53, "Rh": -0.97, "Zn": -0.05}, "charges_of_unlike_sites_e": {"Zn1": 0.08, "Zn2": -0.16, "Zn3": -0.09, "Zn4": 0.01}, "mean_basin_volumes_Å3": {"Hf": 16.4, "Rh": 17.8, "Zn": 14.1}}, "structure": {"cell": {"a": 5.05, "b": 12.282, "c": 6.557, "beta": 111.58}, "sites": [["Hf", "2a", 0, 0, 0], ["Rh", "2c", 0, 0, 0.5], ["Zn", "2d", 0, 0.5, 0.5], ["Zn", "4e", 0.25, 0.25, 0], ["Zn", "8j", 0.1029, 0.3945, 0.2098], ["Zn", "8j", 0.16, 0.1736, 0.3511]], "relaxed_in": "r²SCAN", "starting_structure": "a calculated one from the Alexandria database"}, "ground_state": {"method": "r²SCAN", "program": "our DFT code", "energy_above_hull_meV_per_atom": 59, "magnetic_order": "none"}, "run_times": {"this_property": ["Our DFT code, r²SCAN single point with Bader charges (13 atoms, 480 k-points): 34 s on 16 vCPUs (Intel Xeon)."]}}